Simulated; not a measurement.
{"formula": "EuMg2Cu9", "space_group": "P6_3/mmc", "property": "orbital make-up of the electronic states", "method": {"name": "r²SCAN, with Löwdin's projections of the states", "program": "our DFT code", "known_error": "In our tests on 61 crystals, our DFT code and VASP agreed within 0.05 eV on a centre and 1 point on a share nine times in ten, but another choice of orbitals often changes a share by 10 to 60% of itself, and typically moves a centre by 0.1 eV, or by 0.3 for an early metal's d and 0.7 for a metal's p."}, "notes": ["Our DFT code projects the states on free atoms' orbitals, made orthogonal by Löwdin's method, and our own script averages over energy, so counts and shares are approximate.", "A shell's centre is the mean energy of the middle 80% of its filled states, over all its element's atoms, and its marks are the means around their 10% and 90% points. Its count includes its share of the bonds, so a formally empty shell has one too.", "Energies are from the Fermi level, and states are counted down to −12 eV, or −17 for Eu 5d. A shell may have gaps between its marks, so its centre is a mean and needn't be a level. Weight in a distant band can pull a mark far out, and the centre too.", "Densities of states are of both spins, and are converged to about 5%, except beside narrow peaks and in dips. Those at the Fermi level are averaged over about 0.1 eV, so beside a steep edge they take in its tail.", "The d shell of Eu is wide enough to take in part of the neighbours' states, so its weight in the filled states and at the Fermi level can be too high.", "These states are calculated without spin–orbit coupling, which would split Eu 4f.", "The remaining notes are on the crystal's structure and ground state.", "r²SCAN puts Eu's filled 4f levels too high, which narrows the gap of a compound of divalent Eu or closes it, and its volume can be 5% too small. It also binds trivalent Eu too weakly, by about 0.6 eV for each Eu atom beyond its usual error, in our test against measurement.", "r²SCAN can choose the wrong magnetic order in a metal."], "caution": "Some of these results are doubtful; see the notes after them.", "structure": {"cell": {"a": 5.018, "c": 15.992}, "sites": [["Eu", "2c", "1/3", "2/3", 0.25], ["Mg", "4f", "1/3", "2/3", 0.0315], ["Cu", "2a", 0, 0, 0], ["Cu", "2b", 0, 0, 0.25], ["Cu", "2d", "1/3", "2/3", 0.75], ["Cu", "12k", 0.168, 0.336, 0.6225]], "relaxed_in": "r²SCAN", "starting_structure": "a calculated one from the Materials Project"}, "values": {"filled_shells": {"Eu 5d": {"electrons_per_atom": 2.3, "centre_eV": -3.25, "lower_mark_eV": -5.9, "upper_mark_eV": -0.4}, "Eu 4f": {"electrons_per_atom": 6.8, "centre_eV": -0.42, "lower_mark_eV": -0.6, "upper_mark_eV": -0.3}, "Cu 3d": {"electrons_per_atom": 9.8, "centre_eV": -3.2, "lower_mark_eV": -4.4, "upper_mark_eV": -2.1}}, "states_at_the_fermi_level_per_eV_per_atom": 0.43, "mean_states_per_eV_per_atom_in_ranges_from_the_fermi_level": {"−1.5 to 0 eV": 0.71, "−0.3 to 0 eV": 0.47, "0 to 0.3 eV": 0.43, "0 to 1.5 eV": 0.39}, "shares_at_the_fermi_level_percent": {"Cu 3d": 17, "Eu 5d": 15, "Eu 4f": 12, "the rest": 55}, "states_at_the_fermi_level_per_eV_per_atom_of_its_element": {"Eu 5d": 0.79, "Eu 4f": 0.63, "Cu 3d": 0.099}}, "ground_state": {"method": "r²SCAN", "program": "our DFT code", "energy_above_hull_meV_per_atom": 0, "magnetic_order": "antiferromagnetic", "kind_of_order_is_decided_in_this_method": false}, "notes_on_the_results": {"notes": ["Within 1.5 eV of the Fermi level the density of states, per eV and atom and averaged over about 0.1 eV, is highest (2.41) at −0.40 eV. It stays above half of that from −0.53 to −0.28 eV. Within 1.5 eV of the Fermi level it is lowest (0.22) at the upper end of that range.", "The rest of the states lies in shells that aren't named, such as most elements' outer s, or in no orbital, as between the atoms. At the Fermi level it is so large that the named shells are a poor description. Most metals' empty p shells aren't projected on, so their neighbours' counts and shares take in part of that weight.", "The remaining notes are on the crystal's structure and ground state.", "The magnetic order is undecided, since the lowest states are too close to rank with confidence."]}, "run_times": {"this_property": ["Our DFT code, r²SCAN single point with density of states (24 atoms, 192 k-points, 1,125-point k-mesh for the density of states, spin-polarised): 4.9 min on 16 vCPUs (Intel Xeon)."]}}